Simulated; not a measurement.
{"formula": "CaZrGeO5", "space_group": "P-1", "property": "point defect", "of": {"defect": "Al on Zr's site", "site": ["Zr", "1a", 0, 0, 0]}, "method": {"name": "r²SCAN supercell at one k-point, searched from several starting structures in PBEsol, relaxed in VASP, given its energies by single points in our DFT code, corrected for its size, and set against HSE06's band edges", "program": "VASP 6.6.1 for the supercells' structures, with our DFT code for their energies, our DFT code for the band edges and the permittivity, and pydefect 0.10.1 for the correction", "known_error": "Twenty-four acceptors' levels were 0.26 eV from measured ones on average, and mostly too deep, and localised holes were up to 0.8 eV too deep; formation energies were 0.5 eV off for Schottky and Frenkel pairs, nearly all in halides, and a like calculation of neutral oxygen vacancies was 0.8 eV off. All those tests but the oxygen vacancies' had VASP's energies for the supercells, and not our DFT code's. The cells weren't relaxed again in our DFT code, which would usually change the energies only slightly. A capture's relaxation and emission peak are more sensitive to that."}, "notes": ["Each charge's spin was chosen at a k-point that splits degenerate levels, and in PBEsol unless another came close there, so a higher one may be the true one. Only the nearest neighbours are listed, so longer bonds may be left out. HSE06 often makes so wide a gap too narrow, by a few tenths of an eV or, in the widest, by over 2 eV, so levels may lie further from one edge or both than is given, and one just inside the true gap may be missed. The edges' error also passes into the formation energies of charged states, and of those with a shallow or localised carrier.", "The remaining notes are on the crystal's structure and ground state.", "The gap in r²SCAN is typically 20 to 30% too narrow, by our tests."], "caution": "Some of these results are doubtful; see the notes after them.", "structure": {"cell": {"a": 5.579, "b": 5.79, "c": 7.469, "alpha": 104.42, "beta": 101.78, "gamma": 107.29}, "sites": [["Ca", "2i", 0.3462, 0.6811, 0.2052], ["Zr", "1a", 0, 0, 0], ["Zr", "1b", 0, 0, 0.5], ["Ge", "2i", 0.3148, 0.6747, 0.7508], ["O", "2i", 0.0734, 0.6627, 0.8728], ["O", "2i", 0.1028, 0.9303, 0.2509], ["O", "2i", 0.2829, 0.3748, 0.6045], ["O", "2i", 0.3112, 0.891, 0.6251], ["O", "2i", 0.3975, 0.2459, 0.0567]], "relaxed_in": "r²SCAN", "starting_structure": "a calculated one from the Materials Project"}, "values": {"host_band_gap_eV": 5.67, "stable_charges": [0, -1], "further_charges_may_be_stable": true, "transition_levels": [{"charges": "0/-1", "above_valence_band_eV": 1.82, "below_conduction_band_eV": 3.85, "kind": "hole localised at the defect"}], "formation_energy_with_fermi_level_at_valence_band_top_eV": {"0": 1.86, "-1": 3.68}, "formation_energy_with_fermi_level_in_mid_gap_eV": 0.84, "growth_for_these_energies": {"favours_the_defect": "most", "chemical_potentials_from_elements_at_0_K_eV": {"Al": -7.15, "Zr": -9.03}, "in_equilibrium_with": ["the phases into which the crystal would decompose, in its place", "O₂ gas at 1000 K and 1 bar", "solid ZrO₂ from the Materials Project", "solid CaGeO₃ from the Materials Project", "solid Ca₃Al₂Ge₃O₁₂ from the Materials Project"]}, "unpaired_electrons": {"0": 1, "-1": 0}, "capture_of_a_carrier": {"charge_before": 0, "captures": "electron", "zero_phonon_line_eV": 3.85, "relaxation_energy_eV": 1.53, "mean_phonon_energy_meV": 55, "huang_rhys_factor": 28.0, "classical_barrier_to_nonradiative_capture_eV": 0.87, "emission_peak_if_radiative_eV": 2.31, "emission_width_at_300_K_eV": 0.77}}, "ground_state": {"method": "r²SCAN", "program": "our DFT code", "energy_above_hull_meV_per_atom": 10, "magnetic_order": "none"}, "notes_on_the_results": {"notes": ["Charges from +3 to −1 were calculated, in a supercell of 80 atoms whose images lie 10.5 Å apart. There, at one mean-value k-point, away from Γ, VASP relaxed 17 defect structures with PBEsol, and then, with r²SCAN, the best at each charge that the defect held. A relaxation stops, often at its first step in the second functional, once it is predicted to gain under 4 meV more in the first or 8 meV in the second, and that gain is counted. One that runs out of steps may have up to 50 meV left. The size correction (after Kumagai and Oba) uses a static permittivity of 13 to 20 by axis. Of two sites it is on the one that is lowest at a charge of −1, by 0.14 eV in PBEsol. Its other charges were started only there, and on another site its levels may differ.", "Aligned by the mean electrostatic potential, HSE06's valence-band top lies 0.77 eV below r²SCAN's, and its conduction-band bottom 0.36 eV above r²SCAN's, whose gap is 4.54 eV with the supercell's settings. Unless it is said below, a deep level stays put while those edges move, so its depth changes by that edge's shift.", "The formation energies and levels are from single points in our DFT code with r²SCAN, at the same k-point, on the structures that VASP relaxed: the perfect cell's and the defect's at charges of +3, +2, +1, 0 and −1, and also as the trapped hole distorts it. The elements' energies are our DFT code's too, as the chemical potentials are. The structures, the spins, the orbitals that decide which states count and the relaxation that follows a capture are VASP's. So are r²SCAN's own gap and band edges above, and the energy by which the perfect crystal traps a carrier, which therefore compares only roughly with the energies here.", "At the level (0/−1) the hole is localised on a single O (one with 1 Al, 1 Ca and 1 Zr neighbours). Its energy is taken from the orbital that it empties, in the distorted cell with that orbital filled, since r²SCAN would spread it out, and moves with the valence-band top from r²SCAN to HSE06.", "At a charge of −1, it has 6 O at 1.85 to 2.01 Å, where Zr had 6 O at 2.02 to 2.14 Å. At a charge of +1, with two unpaired electrons and 75% of the atoms' spin on two O, it has 6 O at 1.86 to 1.97 Å, where Zr had 6 O at 2.02 to 2.14 Å. At a charge of +2, with one unpaired electron and 89% of the atoms' spin on two O, it has 6 O at 1.74 to 2.10 Å, where Zr had 6 O at 2.02 to 2.14 Å, and lies 0.4 Å off the site, and one O atom has moved 1.0 Å off its site, and two O have formed a bond of 1.37 Å. At a charge of 0 the defect has the localised hole. 81% of its orbital is on one O, with 6% on another O nearby. The first O's bond to Al, of 1.85 Å, lengthens by 0.04 Å, its bond to Zr, of 1.99 Å, lengthens by 0.27 Å, and its bond to Ca, of 2.30 Å, lengthens by 0.10 Å.", "These energies put the crystal 10 meV per atom above its competing phases of other formulas, which is within the functional's error, so it is taken as level with them, which narrows the chemical potentials' range or fixes them.", "At a charge of 0 the defect can capture an electron from the conduction-band bottom, which frees 3.85 eV. The atoms then move, by 3.2 amu^½ Å in mass-weighted distance, and give 1.53 eV to phonons, so the emission peaks at 2.31 eV. Of that relaxation, 0.42 eV is the correction for the cell's size, mostly for the ions' polarisation beyond it. The motion and its forces are only those within the cell. By the forces that set off that motion, the phonons' mean energy is 55 meV, and so the Huang–Rhys factor is 28. That makes the band 0.68 eV wide at half its height in the cold, and 0.77 eV at 300 K. The two states' parabolas cross 0.87 eV up, which is the classical barrier to capture without light. Any error in HSE06's gap passes into these energies. Stiff modes rule the phonons' mean energy, so the Huang–Rhys factor is a lower bound. The electron is taken from its band's edge, though by this method it first traps itself in this crystal, by 0.39 eV, which would lower the zero-phonon line by as much. In our tests in GaN, this method's emission peaks were 0.15 to 0.9 eV too low.", "At a charge of +2 the last hole lies on the host, is repelled by the defect, and is bound by less than the valence-band top moves from r²SCAN to HSE06, so that charge isn't counted. At a charge of +1, but for the move of the valence-band top to HSE06's, holes are bound hardly more deeply than in the perfect crystal, if at all, and may lie on the host. So that charge isn't counted. By this method a hole also traps itself in the perfect crystal, by 1.11 eV, so no more than the rest of its depth binds it to the defect. Whether a charge more positive than 0 is stable isn't known, since that turns on an energy that this method can't give.", "These numbers aren't settled, and are only for information. With the Fermi level at the valence-band top, the formation energy came out at 0.95 eV at a charge of +2 and 1.13 eV at +1. Counted from the valence-band top, the runs put the level (+2/+1) at 0.18 eV and the level (+1/0) at 0.72 eV.", "O₂ is taken as no richer than at 1000 K and 1 bar, and all else is at 0 K. With the Fermi level less than 1.99 eV below the conduction-band bottom its energy is below zero, so it would form until it had pushed the Fermi level back."]}, "run_times": {"this_property": ["Our DFT code, r²SCAN single point, 8 runs: from 13 s (16 atoms, 48 k-points) to 71 s (80 atoms, 1 k-point, spin-polarised, charged cell) on 4 vCPUs, summing to 5.0 min.", "Our DFT code, HSE06 single point with band energies (16 atoms, 36 k-points, bands at 2 k-points): 76 s on 16 vCPUs (AMD EPYC).", "Our DFT code, r²SCAN single point with band energies (16 atoms, 120 k-points, bands at 4 k-points): 9 s on 16 vCPUs (AMD EPYC).", "Our DFT code, r²SCAN single point with band energies (16 atoms, 120 k-points, bands at 15 k-points): 51 s on 4 vCPUs (Intel Xeon).", "Our DFT code, r²SCAN DFPT Γ-point phonons, permittivity and Born charges with their ground state (16 atoms, 48 k-points, further k-points of its own for the field's response): 41 s on 16 vCPUs (AMD EPYC).", "pydefect, finite-size charge corrections, 26 runs: 2 to 4 s each on 4 vCPUs (AMD EPYC), summing to 64 s.", "Its runs, timed or not, include those on the perfect crystal, and any on an element, but not those behind its hull of competing phases."]}}